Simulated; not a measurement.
{"material": "amorphous SiO₂/largely crystalline HfO₂ with an oxide layer of 75% Ta and 25% Mg", "family": "dipole layers between amorphous silica and largely crystalline hafnia", "design": {"dopant": "Mg", "codopant": "Ta", "share": 75}, "added_cations_1e14_per_cm2": {"Mg": 1.81, "Ta": 5.44}, "method": "Learned potentials made this structure. NEP89 quenched the two films, and PET-MAD relaxed them, and then, with every mass set to 25 u, melted the middle of the stack at 5000 K, held it at 3200 K for 4.5 ps, cooled it to 1400 K in 9 ps and then to 100 K, and relaxed it. r²SCAN at 500 eV (PAW, Γ point, dipole correction) then relaxed it for up to 12 steps, towards 0.12 eV/Å. Atoms tagged 0 stayed where the potentials put them, and those tagged 2 moved as one body. The undoped stacks' and crystalline oxides' values were calculated beforehand in the DFT code, with the same PAW files. A threshold shift is the vacuum step of a blank, which is the same stack with a layer of HfO₂, less this stack's.", "check_against_measurements": "This method missed its check: for six elements, differences between mean shifts were 0.32 V off, where 0.25 was allowed and predicting no change gives 0.44. That supports a large change's direction, and not its size. The other quantities are unchecked.", "limits": "There is no silicon channel, gate metal or fixed charge, and the layer was put at the interface by hand. The potentials have no explicit long-range electrostatics. PET-MAD's energies favour large dipoles more than r²SCAN's do, so it probably exaggerates differences between layers. The slab's free faces can set its gap. The melt's height is fixed by an assumed volume for each oxide, which the added thickness mostly repeats.", "note": "This is one small glass. Its step scatters from glass to glass by 0.6 to 1.2 V, depending on the layer, so only the mean of many is a prediction. A state's shares are as the DFT code divides it among the atoms, and another division would give other shares.", "zero_of_the_shifts": "The blank only adds HfO₂ to HfO₂, which should shift nothing, yet its vacuum step lies 0.26 ± 0.05 V from that of the stack with no layer, for an unknown cause. So the zero of these shifts is unsure by about that much, and those from the blank were mostly more negative than the measured ones. This layer's mean shift is negative from the blank and positive from the stack with no layer, so the calculation doesn't show which way it moves a threshold.", "threshold_shift_of_all_cells_V": {"mean": -0.148, "standard_error": 0.067, "cells": 127, "mean_from_the_stack_with_no_layer": 0.116}, "r2SCAN": {"vacuum_step_hafnia_less_silica_eV": -0.594, "slab_gap_eV": 3.5, "highest_filled_state_shares": {"O": 0.95, "Si": 0.0, "Hf": 0.05, "Ta": 0.0, "Mg": 0.0}, "lowest_empty_state_shares": {"O": 0.34, "Si": 0.03, "Hf": 0.0, "Ta": 0.62, "Mg": 0.0}, "threshold_shift_V": -1.101, "largest_force_left_eV_per_angstrom": 0.05, "dopants": {"Mg": {"effective_coordination_number": 3.95, "oxygen_bond_angstrom": 1.962, "share_of_its_oxygens_on_Si": 0.29, "share_of_its_oxygens_on_Hf": 0.57}, "Ta": {"effective_coordination_number": 4.72, "oxygen_bond_angstrom": 1.925, "share_of_its_oxygens_on_Si": 0.36, "share_of_its_oxygens_on_Hf": 0.57}}, "Si_O_Si_bridges": 41, "oxygens_on_one_Si": 14, "O_O_bonds": 0}, "structure_from_the_learned_potentials": {"cell_angstrom": [10.5, 10.5, 29.0], "elements": "O O O O O Si Si O O O O O O O Si O O Si O O O Si Si Si Si O O Si O O O Si O Si O O O O O O O Si O O O Si O Si O O Si Si O O Si O Si O O Si Si O O O Si O Si O O Si O Si O O O O Hf Hf O Hf Hf O O O O O O O O Hf O O Hf Hf O Hf O Hf Hf O O O Hf O Hf Hf O Hf O Hf O O O O Hf O Hf Hf O Hf O Hf O Hf O O O O O O O O O O O O O O O Hf Hf Hf O O O O O O O Ta O Mg Ta O O O O O O O Ta O Ta O Ta Mg Ta O O", "tags": "0001000011000001111000010111010011111001001001101011111011010011100111102112122122111112222121222111112112221121221212221112111222121122212121121111111111111111111111111", "positions_angstrom": [[8.595, 2.858, 5.026], [7.49, 2.323, 7.336], [4.572, 2.184, 7.621], [5.012, 6.554, 11.347], [8.938, 7.068, 8.278], [7.246, 3.088, 5.927], [4.482, 1.883, 6.032], [7.182, 4.684, 6.21], [5.912, 2.298, 15.983], [4.991, 10.363, 9.179], [0.291, 10.341, 7.691], [3.583, 8.041, 5.574], [9.866, 8.601, 5.984], [5.073, 6.066, 6.138], [10.054, 2.414, 5.628], [8.65, 5.655, 10.203], [2.515, 6.829, 12.087], [4.734, 1.511, 9.08], [3.127, 1.268, 9.389], [5.875, 2.416, 5.347], [7.478, 7.368, 6.176], [3.532, 6.531, 6.178], [8.811, 2.454, 8.258], [6.224, 10.133, 13.3], [6.568, 6.095, 6.713], [9.151, 3.445, 9.443], [2.252, 9.521, 10.152], [6.384, 2.006, 11.548], [2.935, 6.519, 7.699], [3.271, 5.184, 9.929], [10.207, 0.818, 5.29], [3.209, 9.513, 6.162], [3.631, 4.554, 12.424], [0.931, 10.264, 10.73], [1.14, 10.298, 12.328], [5.451, 2.798, 12.584], [8.823, 1.083, 9.167], [2.65, 5.409, 5.365], [6.499, 6.269, 8.334], [5.776, 2.282, 10.042], [4.184, 0.282, 5.786], [2.167, 3.931, 5.906], [0.834, 5.656, 9.261], [8.343, 9.506, 7.803], [10.048, 2.59, 7.238], [6.331, 7.323, 11.882], [7.96, 2.468, 11.684], [9.527, 10.202, 8.7], [7.141, 7.679, 10.487], [0.786, 3.398, 5.202], [3.59, 5.809, 11.428], [1.496, 1.228, 13.068], [10.12, 9.537, 10.065], [7.179, 6.332, 12.861], [10.256, 5.657, 10.484], [2.064, 4.099, 7.54], [3.342, 10.136, 9.135], [6.338, 0.447, 11.885], [1.741, 9.798, 5.566], [7.746, 6.681, 9.353], [8.673, 8.107, 7.008], [3.147, 9.31, 7.764], [10.465, 6.836, 11.572], [5.139, 0.291, 14.278], [8.381, 10.394, 15.435], [3.262, 2.797, 5.501], [2.335, 5.307, 8.611], [5.934, 8.617, 12.767], [0.086, 2.12, 12.979], [3.925, 3.119, 13.043], [0.597, 1.375, 10.462], [0.245, 10.005, 6.1], [3.949, 2.714, 23.907], [9.634, 7.398, 18.146], [5.07, 2.744, 20.25], [1.507, 2.714, 23.968], [8.648, 1.31, 19.852], [2.656, 4.463, 23.542], [9.157, 7.963, 21.953], [4.208, 7.982, 19.761], [0.068, 6.212, 22.443], [9.197, 9.718, 23.904], [5.163, 6.177, 20.326], [6.128, 4.238, 17.774], [0.802, 3.168, 16.102], [5.256, 9.866, 20.293], [2.098, 1.565, 19.308], [9.197, 2.717, 23.906], [6.755, 2.715, 23.961], [2.656, 0.963, 23.541], [6.436, 0.966, 22.142], [10.407, 6.334, 20.258], [7.902, 4.465, 23.535], [6.161, 4.485, 19.779], [1.507, 9.711, 23.966], [0.07, 2.715, 22.437], [9.159, 0.971, 21.95], [4.223, 1.15, 15.915], [3.964, 1.03, 19.757], [10.406, 9.368, 20.259], [1.23, 8.124, 14.612], [7.312, 1.386, 18.308], [2.656, 7.962, 23.543], [4.728, 0.546, 17.885], [0.773, 2.572, 17.954], [5.318, 6.215, 22.433], [6.432, 4.466, 22.144], [7.903, 7.964, 23.535], [1.132, 8.662, 17.39], [7.635, 2.756, 16.869], [3.909, 0.966, 21.956], [2.88, 9.621, 19.663], [6.756, 6.216, 23.959], [3.949, 9.718, 23.913], [1.148, 10.142, 18.874], [3.908, 7.969, 21.956], [8.795, 7.85, 19.909], [7.906, 0.966, 23.533], [1.184, 0.964, 22.152], [0.072, 9.713, 22.437], [0.922, 4.574, 18.739], [9.376, 4.451, 19.805], [3.461, 9.646, 15.95], [5.318, 2.715, 22.434], [9.222, 3.504, 17.969], [2.6, 6.967, 19.057], [10.253, 2.679, 20.343], [1.182, 4.466, 22.156], [1.509, 6.212, 23.974], [3.952, 6.215, 23.91], [3.464, 5.413, 16.487], [6.757, 9.716, 23.961], [7.839, 5.893, 19.805], [5.496, 8.132, 18.309], [9.154, 4.471, 21.951], [3.905, 4.469, 21.953], [9.197, 6.214, 23.915], [7.733, 3.201, 20.133], [1.184, 7.959, 22.154], [6.381, 9.882, 18.237], [5.318, 9.716, 22.438], [9.833, 7.564, 16.0], [1.504, 0.668, 17.036], [6.434, 7.966, 22.144], [7.913, 6.911, 16.03], [7.724, 10.168, 13.967], [1.85, 0.773, 14.56], [8.445, 4.071, 15.106], [9.6, 6.622, 14.203], [9.762, 2.596, 11.087], [0.715, 6.158, 16.588], [1.817, 4.746, 15.703], [7.647, 5.723, 14.626], [5.941, 5.097, 15.093], [0.017, 4.263, 11.37], [1.308, 5.146, 13.892], [7.37, 9.791, 16.53], [10.036, 0.965, 18.486], [7.904, 9.645, 19.616], [3.572, 2.773, 17.1], [4.71, 4.125, 16.338], [8.733, 1.48, 15.665], [0.932, 6.765, 13.235], [2.784, 2.054, 12.507], [0.957, 6.447, 18.46], [9.962, 2.834, 14.763], [1.678, 9.718, 15.786], [9.799, 9.574, 15.54], [3.823, 3.116, 14.664]]}, "structure_after_r2SCAN": {"cell_angstrom": [10.5, 10.5, 29.0], "elements": "O O O O O Si Si O O O O O O O Si O O Si O O O Si Si Si Si O O Si O O O Si O Si O O O O O O O Si O O O Si O Si O O Si Si O O Si O Si O O Si Si O O O Si O Si O O Si O Si O O O O Hf Hf O Hf Hf O O O O O O O O Hf O O Hf Hf O Hf O Hf Hf O O O Hf O Hf Hf O Hf O Hf O O O O Hf O Hf Hf O Hf O Hf O Hf O O O O O O O O O O O O O O O Hf Hf Hf O O O O O O O Ta O Mg Ta O O O O O O O Ta O Ta O Ta Mg Ta O O", "tags": "0001000011000001111000010111010011111001001001101011111011010011100111102112122122111112222121222111112112221121221212221112111222121122212121121111111111111111111111111", "positions_angstrom": [[8.595, 2.858, 5.026], [7.49, 2.323, 7.336], [4.572, 2.184, 7.621], [5.078, 6.328, 11.35], [8.938, 7.068, 8.278], [7.246, 3.088, 5.927], [4.482, 1.883, 6.032], [7.182, 4.684, 6.21], [5.959, 2.063, 15.924], [5.006, 10.326, 9.145], [0.291, 10.341, 7.691], [3.583, 8.041, 5.574], [9.866, 8.601, 5.984], [5.073, 6.066, 6.138], [10.054, 2.414, 5.628], [8.672, 5.607, 10.172], [2.564, 6.613, 12.061], [4.764, 1.475, 9.066], [3.158, 1.247, 9.404], [5.875, 2.416, 5.347], [7.478, 7.368, 6.176], [3.532, 6.531, 6.178], [8.811, 2.454, 8.258], [6.26, 9.944, 13.242], [6.568, 6.095, 6.713], [9.163, 3.411, 9.463], [2.271, 9.468, 10.13], [6.441, 1.827, 11.53], [2.935, 6.519, 7.699], [3.304, 5.082, 9.876], [10.207, 0.818, 5.29], [3.209, 9.513, 6.162], [3.666, 4.294, 12.312], [0.922, 10.159, 10.7], [1.101, 10.139, 12.294], [5.498, 2.572, 12.584], [8.827, 1.075, 9.167], [2.65, 5.409, 5.365], [6.499, 6.269, 8.334], [5.845, 2.188, 10.03], [4.184, 0.282, 5.786], [2.167, 3.931, 5.906], [0.846, 5.645, 9.259], [8.343, 9.506, 7.803], [10.048, 2.59, 7.238], [6.363, 7.144, 11.89], [8.01, 2.313, 11.687], [9.527, 10.202, 8.7], [7.148, 7.597, 10.511], [0.786, 3.398, 5.202], [3.643, 5.61, 11.403], [1.526, 1.041, 13.045], [10.106, 9.462, 10.027], [7.248, 6.157, 12.832], [10.27, 5.596, 10.483], [2.064, 4.099, 7.54], [3.359, 10.117, 9.138], [6.394, 0.255, 11.818], [1.741, 9.798, 5.566], [7.76, 6.647, 9.351], [8.673, 8.107, 7.008], [3.147, 9.31, 7.764], [10.497, 6.756, 11.577], [5.171, 0.109, 14.204], [8.428, 10.138, 15.37], [3.262, 2.797, 5.501], [2.335, 5.307, 8.611], [5.923, 8.426, 12.763], [0.149, 1.983, 12.949], [3.962, 2.89, 12.999], [0.612, 1.274, 10.434], [0.245, 10.005, 6.1], [4.026, 2.448, 23.828], [9.693, 7.138, 18.082], [5.149, 2.476, 20.17], [1.584, 2.448, 23.889], [8.716, 1.044, 19.779], [2.733, 4.197, 23.463], [9.234, 7.697, 21.874], [4.278, 7.711, 19.686], [0.145, 5.946, 22.364], [9.274, 9.452, 23.824], [5.236, 5.918, 20.247], [6.2, 3.989, 17.708], [0.856, 2.906, 16.07], [5.341, 9.61, 20.206], [2.169, 1.296, 19.255], [9.274, 2.451, 23.827], [6.832, 2.449, 23.881], [2.732, 0.697, 23.462], [6.513, 0.699, 22.063], [10.479, 6.08, 20.182], [7.979, 4.198, 23.456], [6.229, 4.217, 19.718], [1.584, 9.445, 23.887], [0.147, 2.449, 22.358], [9.236, 0.705, 21.871], [4.272, 0.916, 15.875], [4.036, 0.77, 19.69], [10.484, 9.095, 20.188], [1.296, 7.868, 14.574], [7.371, 1.119, 18.247], [2.733, 7.696, 23.464], [4.798, 0.293, 17.81], [0.841, 2.298, 17.922], [5.395, 5.949, 22.354], [6.509, 4.199, 22.064], [7.98, 7.698, 23.456], [1.189, 8.396, 17.328], [7.684, 2.496, 16.821], [3.986, 0.699, 21.877], [2.96, 9.363, 19.604], [6.833, 5.95, 23.88], [4.026, 9.451, 23.834], [1.226, 9.866, 18.818], [3.984, 7.703, 21.877], [8.848, 7.577, 19.847], [7.982, 0.699, 23.454], [1.261, 0.698, 22.073], [0.148, 9.446, 22.358], [0.994, 4.319, 18.658], [9.445, 4.189, 19.731], [3.53, 9.395, 15.862], [5.395, 2.449, 22.355], [9.278, 3.216, 17.916], [2.673, 6.701, 18.992], [10.333, 2.421, 20.252], [1.259, 4.2, 22.077], [1.586, 5.946, 23.895], [4.029, 5.949, 23.831], [3.531, 5.182, 16.423], [6.834, 9.45, 23.882], [7.908, 5.634, 19.744], [5.556, 7.868, 18.226], [9.231, 4.205, 21.872], [3.982, 4.203, 21.874], [9.274, 5.948, 23.836], [7.808, 2.94, 20.061], [1.261, 7.693, 22.075], [6.44, 9.616, 18.182], [5.395, 9.45, 22.358], [9.881, 7.304, 15.966], [1.599, 0.409, 16.988], [6.511, 7.7, 22.065], [7.96, 6.647, 15.991], [7.763, 9.965, 13.898], [1.866, 0.541, 14.522], [8.487, 3.82, 15.078], [9.667, 6.328, 14.175], [9.801, 2.508, 11.079], [0.768, 5.902, 16.527], [1.874, 4.484, 15.662], [7.699, 5.476, 14.583], [5.987, 4.835, 14.997], [0.044, 4.192, 11.353], [1.394, 4.891, 13.843], [7.41, 9.538, 16.458], [10.109, 0.682, 18.428], [7.976, 9.373, 19.544], [3.629, 2.548, 17.047], [4.776, 3.895, 16.283], [8.787, 1.217, 15.625], [0.987, 6.519, 13.224], [2.839, 1.804, 12.465], [1.021, 6.196, 18.4], [10.001, 2.598, 14.755], [1.749, 9.465, 15.735], [9.832, 9.3, 15.468], [3.849, 2.904, 14.614]]}, "run_times": ["melt and quench of 2 cells with the learned potential PET-MAD, 64 runs (169 atoms): 2,224 to 4,476 s each on 4 vCPUs (AMD EPYC, Intel Xeon).", "r²SCAN relaxation, 128 runs (169 atoms): 119 to 1,225 s each on 16 vCPUs (AMD EPYC, Intel Xeon).", "HSE06 single point, 4 runs (169 atoms): 440 to 830 s each on 16 vCPUs (AMD EPYC, Intel Xeon)."]}